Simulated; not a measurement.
{"formula": "Ta2VSe2S4", "space_group": "Cm", "property": "relaxed structure and formation energy", "method": {"name": "r²SCAN+rVV10", "program": "dft", "known_error": "On layered crystals in our tests, it missed measured formation enthalpies by 0.08 eV per atom and volumes by 1.9% on average. Its competing phases and elements may have used any of our builds. Put on one zero, their energies agreed within 0.13 meV per atom in nine of ten, but about one magnetic run in fifty ended in another state."}, "notes": ["A learned potential took the relaxation's first steps, and DFT finished it. No distortion of lower symmetry was looked for, except any that an order of spins or orbitals brings, so the crystal may be unstable against one.", "The values with spin–orbit coupling rest on a further run, with no atom moved and the spins started along c. All the others leave it out.", "The hull is built from a list of measured and predicted phases of these elements, in the same method. Most of those were relaxed by a learned potential and then loosely by DFT, which in a few left the potential's cell as it was.", "In our tests the cohesive energies of 22 transition metals missed by 0.4 eV per atom on average, and a compound carries its elements' errors in proportion.", "A label such as S1 counts that element's sites, in the structure's order.", "The formation energy is relative to bcc Ta, bcc V, trigonal Se and orthorhombic S₈.", "Our list of phases has no other structure of this formula, so none was compared.", "Its gap is called direct or indirect in the zone of the magnetic cell, which is 4 times as large as the crystal's primitive cell and folds its bands.", "Without a U, the gap in r²SCAN+rVV10 of a compound with moments on an open d shell can be several times too narrow.", "r²SCAN+rVV10 can choose the wrong magnetic order, or give one to a crystal that really has none."], "caution": "Some of these results are doubtful; see the notes after them.", "structure": {"cell": {"a": 5.779, "b": 10.02, "c": 6.564, "beta": 107.03}, "sites": [["Ta", "4b", 0, 0.1649, 0], ["V", "2a", 0.4948, 0, 0.0025], ["Se", "4b", 0.2522, 0.3353, 0.2703], ["S", "2a", 0.0881, 0, 0.7565], ["S", "2a", 0.2492, 0, 0.2441], ["S", "4b", 0.0836, 0.3358, 0.7646]], "relaxed_in": "r²SCAN+rVV10", "before_relaxation": {"source": "a calculated one, made by putting other elements into a structure from the Materials Project or the Crystallography Open Database and relaxing it with the learned potential PET-OMat", "space_group": "Cm", "cell": {"a": 5.789, "b": 10.064, "c": 8.144, "beta": 103.14}, "sites": [["Ta", "4b", 0, 0.1652, 0], ["V", "2a", 0.4922, 0, 0.003], ["Se", "4b", 0.2301, 0.3369, 0.2172], ["S", "2a", 0.1089, 0, 0.8071], ["S", "2a", 0.2318, 0, 0.1937], ["S", "4b", 0.1007, 0.3378, 0.815]]}}, "values": {"formation_energy_eV_per_atom": -1.09, "energy_above_hull_meV_per_atom": 30, "cohesive_energy_eV_per_atom": 5.46, "band_gap_eV": 0.52, "gap_is_direct": false, "least_direct_gap_eV": 0.59, "density_g_per_cm3": 6.39, "volume_Å3_per_atom": 20.19, "magnetic_order": "antiferromagnetic", "kind_of_order_is_decided_in_this_method": true, "net_moment_μB_per_formula_unit": 0.0, "formation_energy_with_spin_orbit_eV_per_atom": -1.088, "band_gap_with_spin_orbit_eV": 0.46, "dimensions_of_bonding": 2, "is_polar": true, "nearest_neighbours_Å": {"V–S": 2.42, "Ta–S": 2.45, "V–Se": 2.55}, "neighbours": {"Ta": "4 S at 2.45 Å, 2 Se at 2.58 and 2.59 Å, 3 V (1 at 3.30 and 2 at 3.36 Å) and 3 Ta (1 at 3.30 and 2 at 3.35 Å) [TaS₄Se₂ trigonal prism]", "V": "4 S (3 at 2.42 and 1 at 2.43 Å), 2 Se at 2.55 Å and 6 Ta (2 at 3.30 and 4 at 3.36 Å) [VS₄Se₂ trigonal prism]", "Se": "1 V at 2.55 Å and 2 Ta at 2.58 and 2.59 Å", "S1": "1 V at 2.43 Å and 2 Ta at 2.45 Å", "S2": "1 V at 2.42 Å and 2 Ta at 2.45 Å", "S3": "1 V at 2.42 Å and 2 Ta at 2.45 Å"}, "lowest_mixture_of_other_formulas": [{"formula": "Ta4VS8", "space_group": "P6_3/mmc", "share_of_atoms": 0.578, "formation_energy_eV_per_atom": -1.348, "structure_is_by_analogy": true}, {"formula": "TaSe3", "space_group": "P2_1/m", "share_of_atoms": 0.178, "formation_energy_eV_per_atom": -0.762, "structure_is_from": "the Materials Project"}, {"formula": "V3S4", "space_group": "C2/m", "share_of_atoms": 0.156, "formation_energy_eV_per_atom": -1.323, "structure_is_from": "the Materials Project"}, {"formula": "Se", "share_of_atoms": 0.089}], "energy_above_that_mixture_meV_per_atom": 30}, "notes_on_the_results": {"notes": ["The crystal's relaxation moved far from the starting structure.", "Through its 2 Se and 4 S, Ta shares edges with 3 Ta and 3 V. Through its 2 Se and 4 S, V shares edges with 6 Ta.", "The strongest bonds, judged by their lengths, form layers, and the shortest contact between those is Se–S at 3.61 Å.", "A non-collinear magnetic order, of which none was calculated, is likely to be lower."]}, "run_times": {"relaxation_and_ground_state": ["The learned potential PET-OMat, first guess at the structure, which DFT may not use (9 atoms): 9 s on 4 vCPUs (Intel Xeon).", "r²SCAN+rVV10 single point, 2 runs (9 atoms, spin-polarised): 22 s (45 k-points) and 99 s (240 k-points) on 4 vCPUs (Intel Xeon).", "r²SCAN+rVV10 relaxation (9 atoms, 81 k-points, spin-polarised, 10 steps): 68 s on 4 vCPUs (Intel Xeon 6975P-C).", "r²SCAN+rVV10 relaxation, 2 runs (9 atoms, spin-polarised): 10 s (245 k-points, 2 steps) and 16 s (100 k-points, 4 steps) on 16 vCPUs (AMD EPYC).", "r²SCAN+rVV10 single point, 6 runs (9 atoms, light settings): from 14 s (80 k-points) to 22 s (80 k-points, spin-polarised) on 4 vCPUs (AMD EPYC), summing to 1.9 min.", "r²SCAN+rVV10 single point, 14 runs (spin-polarised, light settings): from 8 s (18 atoms, 40 k-points) to 20 s (18 atoms, 72 k-points) on 16 vCPUs (AMD EPYC), summing to 2.9 min.", "r²SCAN+rVV10 relaxation, 4 runs (spin-polarised): from 28 s (18 atoms, 48 k-points, 6 steps) to 87 s (36 atoms, 24 k-points, 8 steps) on 16 vCPUs (AMD EPYC), summing to 3.8 min.", "r²SCAN+rVV10 single point with band energies, 3 runs (36 atoms, spin-polarised): from 42 s (24 k-points, bands at 15 k-points) to 3.9 min (72 k-points, bands at 131 k-points) on 16 vCPUs (AMD EPYC), summing to 7.5 min.", "r²SCAN+rVV10+SOC single point with band energies (36 atoms, 24 k-points, bands at 15 k-points): 2.0 min on 16 vCPUs (AMD EPYC).", "Together these used 4.8 vCPU-hours."]}}